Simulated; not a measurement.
{"material": "amorphous SiO₂/largely crystalline HfO₂ with an oxide layer of 50% C and 50% Y", "family": "dipole layers between amorphous silica and largely crystalline hafnia", "design": {"dopant": "Y", "codopant": "C", "share": 50}, "added_cations_1e14_per_cm2": {"C": 3.63, "Y": 3.63}, "method": "Learned potentials made this structure. NEP89 quenched the two films, and PET-MAD relaxed them, and then, with every mass set to 25 u, melted the middle of the stack at 5000 K, held it at 3200 K for 4.5 ps, cooled it to 1400 K in 9 ps and then to 100 K, and relaxed it. r²SCAN at 500 eV (PAW, Γ point, dipole correction) then relaxed it for up to 12 steps, towards 0.12 eV/Å. Atoms tagged 0 stayed where the potentials put them, and those tagged 2 moved as one body. The undoped stacks' and crystalline oxides' values were calculated beforehand in the DFT code, with the same PAW files. A threshold shift is the vacuum step of a blank, which is the same stack with a layer of HfO₂, less this stack's. In trials with C alone, no chain of bonds joined the silica to the hafnia in 12 of 16 cells. The shift of such a cell is that of two separate faces with the oxide between them, and not of a bonded gate stack. About half of the carbon was free CO₂.", "check_against_measurements": "This method missed its check: for six elements, differences between mean shifts were 0.32 V off, where 0.25 was allowed and predicting no change gives 0.44. That supports a large change's direction, and not its size. The other quantities are unchecked. No measured shift was compared for C. Measured with Y alone, in other stacks: −0.14 V for 0.1 nm of its oxide, and −0.22 V for 0.7 nm (Zheng et al., IEEE Transactions on Electron Devices, 2022).", "limits": "There is no silicon channel, gate metal or fixed charge, and the layer was put at the interface by hand. The potentials have no explicit long-range electrostatics. PET-MAD's energies favour large dipoles more than r²SCAN's do, so it probably exaggerates differences between layers. The slab's free faces can set its gap. The melt's height is fixed by an assumed volume for each oxide, which the added thickness mostly repeats.", "note": "This is one small glass. Its step scatters from glass to glass by 0.6 to 1.2 V, depending on the layer, so only the mean of many is a prediction. A state's shares are as the DFT code divides it among the atoms, and another division would give other shares.", "zero_of_the_shifts": "The blank only adds HfO₂ to HfO₂, which should shift nothing, yet its vacuum step lies 0.26 ± 0.05 V from that of the stack with no layer, for an unknown cause. So the zero of these shifts is unsure by about that much, and those from the blank were mostly more negative than the measured ones.", "threshold_shift_of_all_cells_V": {"mean": -0.481, "standard_error": 0.088, "cells": 124, "mean_from_the_stack_with_no_layer": -0.215}, "r2SCAN": {"vacuum_step_hafnia_less_silica_eV": 0.134, "slab_gap_eV": 3.843, "highest_filled_state_shares": {"O": 0.95, "Si": 0.0, "Hf": 0.05, "C": 0.0, "Y": 0.0}, "lowest_empty_state_shares": {"O": 0.62, "Si": 0.14, "Hf": 0.0, "C": 0.01, "Y": 0.23}, "threshold_shift_V": -1.085, "largest_force_left_eV_per_angstrom": 0.556, "dopants": {"C": {"effective_coordination_number": 2.71, "oxygen_bond_angstrom": 1.252, "share_of_its_oxygens_on_Si": 0.09, "share_of_its_oxygens_on_Hf": 0.55}, "Y": {"effective_coordination_number": 4.96, "oxygen_bond_angstrom": 2.231, "share_of_its_oxygens_on_Si": 0.26, "share_of_its_oxygens_on_Hf": 0.58}}, "Si_O_Si_bridges": 45, "oxygens_on_one_Si": 6, "O_O_bonds": 0}, "structure_from_the_learned_potentials": {"cell_angstrom": [10.5, 10.5, 30.0], "elements": "O O O O Si O O Si O O O Si O O Si O O Si O O O O O O O O O O Si O Si O Si O O Si O Si O O O O Si O Si O O Si O O Si Si Si O O Si O O O O O Si Si O Si Si O Si Si Si O O O O O O O O O O Hf Hf Hf Hf Hf O Hf O O Hf Hf O O O O O O O O Hf O O O Hf Hf O Hf O O Hf Hf O Hf O O Hf O O O O O O Hf O O Hf Hf Hf O O Hf Hf Hf O Hf O O O O O O O O O O O O C O O C O O Y Y C O O O C O Y O Y O O", "tags": "0100001010110000100011001011011001110111011010101010100011111110001101102121212122212111221212222211221212211112222121111221121121112222111112211111111111111111111111", "positions_angstrom": [[1.927, 1.31, 7.772], [8.607, 8.181, 12.679], [3.949, 4.829, 6.001], [0.362, 1.265, 5.651], [1.901, 1.433, 6.139], [4.692, 8.739, 5.517], [6.76, 6.362, 12.504], [2.369, 4.428, 6.131], [1.162, 1.418, 12.409], [0.579, 6.617, 7.575], [0.972, 6.545, 11.846], [5.712, 5.39, 11.772], [9.398, 4.539, 7.352], [5.057, 4.369, 8.202], [8.849, 8.543, 6.197], [2.846, 0.21, 5.625], [1.093, 9.216, 12.121], [0.757, 1.27, 8.889], [10.086, 7.746, 5.476], [2.122, 8.178, 5.996], [9.428, 9.428, 14.753], [9.109, 5.587, 11.833], [7.41, 8.107, 5.564], [7.438, 3.297, 8.577], [3.137, 2.972, 11.496], [5.612, 6.641, 6.81], [4.927, 7.838, 9.546], [2.561, 7.913, 10.432], [5.364, 5.053, 6.771], [2.5, 3.126, 14.0], [4.711, 2.695, 11.65], [6.166, 9.104, 7.635], [8.04, 3.655, 7.1], [3.013, 0.25, 11.012], [0.131, 5.156, 9.704], [8.899, 8.426, 9.389], [9.86, 1.13, 8.084], [1.489, 0.148, 11.479], [5.068, 1.175, 12.223], [0.293, 2.446, 9.866], [2.357, 2.89, 5.578], [8.414, 9.91, 9.704], [8.146, 6.906, 11.798], [6.804, 4.389, 6.29], [1.863, 2.914, 12.548], [1.598, 4.3, 7.586], [4.586, 8.911, 11.919], [5.981, 8.136, 6.327], [8.819, 0.365, 12.442], [1.528, 5.65, 5.376], [4.548, 10.422, 11.289], [9.491, 1.085, 6.497], [6.081, 3.842, 9.31], [8.904, 10.156, 6.045], [3.611, 9.394, 7.823], [0.962, 7.053, 6.058], [5.374, 3.946, 12.49], [10.403, 8.079, 9.971], [7.962, 7.372, 10.247], [0.725, 0.067, 10.016], [6.398, 5.03, 10.345], [8.427, 9.646, 13.399], [4.077, 7.681, 10.906], [8.875, 8.168, 7.771], [4.966, 9.235, 8.714], [0.256, 5.11, 8.09], [4.337, 6.24, 11.587], [0.124, 5.258, 11.331], [3.306, 9.262, 6.223], [1.067, 7.95, 11.07], [5.245, 10.396, 9.817], [8.444, 2.309, 6.277], [2.568, 6.637, 24.562], [2.554, 0.282, 20.934], [2.564, 1.388, 24.565], [4.338, 0.387, 19.029], [6.066, 9.077, 24.62], [9.618, 9.498, 16.962], [4.313, 1.427, 22.61], [6.121, 0.253, 20.932], [9.567, 5.266, 23.09], [4.316, 2.681, 24.194], [0.817, 7.929, 24.192], [9.577, 4.341, 19.375], [7.815, 7.93, 24.192], [0.797, 0.312, 19.015], [0.839, 6.971, 20.471], [9.539, 0.252, 20.916], [7.815, 1.43, 22.61], [0.816, 2.679, 24.193], [0.762, 1.64, 20.481], [2.567, 9.078, 24.624], [4.174, 3.188, 18.951], [0.818, 4.151, 22.804], [0.812, 1.429, 22.608], [2.567, 3.829, 24.622], [9.565, 6.634, 24.562], [7.814, 6.68, 22.607], [5.96, 5.599, 20.869], [2.564, 9.567, 19.246], [6.064, 6.636, 24.562], [9.566, 3.825, 24.616], [2.59, 8.078, 20.749], [2.569, 0.016, 23.095], [9.641, 9.48, 19.185], [6.066, 1.388, 24.565], [6.066, 5.266, 23.091], [5.754, 1.849, 15.619], [9.011, 0.829, 15.835], [5.532, 10.398, 15.275], [4.301, 1.744, 20.469], [7.816, 9.403, 22.804], [6.066, 0.016, 23.095], [9.567, 9.074, 24.616], [6.067, 3.828, 24.619], [7.82, 1.67, 20.533], [4.314, 6.678, 22.605], [7.965, 3.068, 18.59], [6.929, 9.844, 14.009], [9.493, 2.837, 20.755], [0.866, 8.34, 18.938], [4.316, 4.151, 22.805], [4.316, 7.928, 24.192], [7.842, 0.44, 18.93], [2.641, 9.762, 17.049], [7.817, 2.681, 24.193], [6.031, 9.547, 19.228], [7.818, 7.008, 20.468], [4.316, 9.401, 22.806], [2.651, 5.52, 20.862], [2.382, 4.18, 19.318], [4.328, 7.017, 20.492], [9.568, 0.016, 23.093], [0.82, 9.402, 22.806], [2.567, 5.266, 23.092], [7.816, 4.152, 22.803], [7.98, 5.632, 18.994], [0.726, 3.992, 12.128], [6.13, 2.76, 20.61], [6.044, 8.099, 20.747], [6.222, 10.074, 17.022], [9.567, 1.384, 24.565], [0.815, 6.677, 22.608], [9.58, 5.538, 21.003], [4.158, 5.764, 18.561], [2.911, 4.668, 17.087], [5.112, 4.778, 16.794], [9.359, 10.09, 15.895], [9.596, 8.055, 20.695], [4.86, 8.12, 15.218], [2.846, 0.328, 16.435], [5.443, 2.65, 10.189], [4.332, 8.377, 18.93], [7.453, 1.536, 17.12], [6.142, 4.339, 19.118], [4.356, 7.139, 14.857], [7.796, 8.436, 18.979], [0.721, 3.075, 18.931], [0.746, 5.557, 19.024], [4.07, 5.108, 17.44], [2.545, 1.491, 16.848], [8.972, 1.209, 10.516], [3.86, 6.163, 14.507], [3.739, 2.916, 15.675], [2.481, 2.786, 20.774], [3.492, 0.286, 15.253]]}, "structure_after_r2SCAN": {"cell_angstrom": [10.5, 10.5, 30.0], "elements": "O O O O Si O O Si O O O Si O O Si O O Si O O O O O O O O O O Si O Si O Si O O Si O Si O O O O Si O Si O O Si O O Si Si Si O O Si O O O O O Si Si O Si Si O Si Si Si O O O O O O O O O O Hf Hf Hf Hf Hf O Hf O O Hf Hf O O O O O O O O Hf O O O Hf Hf O Hf O O Hf Hf O Hf O O Hf O O O O O O Hf O O Hf Hf Hf O O Hf Hf Hf O Hf O O O O O O O O O O O O C O O C O O Y Y C O O O C O Y O Y O O", "tags": "0100001010110000100011001011011001110111011010101010100011111110001101102121212122212111221212222211221212211112222121111221121121112222111112211111111111111111111111", "positions_angstrom": [[1.927, 1.31, 7.772], [8.616, 8.192, 12.483], [3.949, 4.829, 6.001], [0.362, 1.265, 5.651], [1.901, 1.433, 6.139], [4.692, 8.739, 5.517], [6.746, 6.369, 12.458], [2.369, 4.428, 6.131], [1.174, 1.432, 12.395], [0.579, 6.617, 7.575], [0.899, 6.56, 11.846], [5.686, 5.389, 11.764], [9.398, 4.539, 7.352], [5.057, 4.369, 8.202], [8.849, 8.543, 6.197], [2.846, 0.21, 5.625], [1.07, 9.227, 12.105], [0.757, 1.27, 8.889], [10.086, 7.746, 5.476], [2.122, 8.178, 5.996], [9.418, 9.459, 14.474], [9.065, 5.552, 11.762], [7.41, 8.107, 5.564], [7.438, 3.297, 8.577], [3.118, 2.979, 11.424], [5.612, 6.641, 6.81], [4.896, 7.837, 9.539], [2.517, 7.881, 10.425], [5.364, 5.053, 6.771], [2.544, 3.168, 13.935], [4.681, 2.7, 11.646], [6.166, 9.104, 7.635], [8.04, 3.655, 7.1], [2.981, 0.242, 10.977], [0.142, 5.156, 9.693], [8.866, 8.432, 9.378], [9.86, 1.13, 8.084], [1.455, 0.16, 11.464], [5.02, 1.168, 12.215], [0.27, 2.457, 9.835], [2.357, 2.89, 5.578], [8.356, 9.91, 9.652], [8.112, 6.876, 11.703], [6.804, 4.389, 6.29], [1.867, 2.929, 12.523], [1.598, 4.3, 7.586], [4.534, 8.908, 11.901], [5.981, 8.136, 6.327], [8.828, 0.396, 12.235], [1.528, 5.65, 5.376], [4.505, 10.417, 11.269], [9.491, 1.085, 6.497], [6.072, 3.832, 9.315], [8.904, 10.156, 6.045], [3.611, 9.394, 7.823], [0.962, 7.053, 6.058], [5.361, 3.945, 12.471], [10.367, 8.099, 9.965], [7.922, 7.323, 10.144], [0.728, 0.066, 9.986], [6.378, 5.023, 10.336], [8.401, 9.666, 13.161], [4.036, 7.672, 10.895], [8.875, 8.168, 7.771], [4.966, 9.235, 8.714], [0.256, 5.11, 8.09], [4.309, 6.232, 11.573], [0.102, 5.251, 11.32], [3.306, 9.262, 6.223], [1.024, 7.957, 11.07], [5.231, 10.399, 9.811], [8.444, 2.309, 6.277], [2.342, 6.786, 24.097], [2.359, 0.432, 20.455], [2.338, 1.537, 24.1], [4.115, 0.491, 18.51], [5.84, 9.226, 24.156], [9.416, 9.678, 16.659], [4.087, 1.576, 22.146], [5.87, 0.414, 20.459], [9.341, 5.415, 22.626], [4.09, 2.829, 23.73], [0.591, 8.078, 23.727], [9.357, 4.472, 18.903], [7.589, 8.079, 23.727], [0.576, 0.428, 18.596], [0.615, 7.089, 20.021], [9.317, 0.414, 20.481], [7.589, 1.579, 22.145], [0.59, 2.828, 23.728], [0.559, 1.789, 20.022], [2.341, 9.227, 24.159], [3.902, 3.217, 18.276], [0.592, 4.3, 22.339], [0.586, 1.578, 22.144], [2.341, 3.978, 24.157], [9.339, 6.783, 24.098], [7.588, 6.828, 22.143], [5.736, 5.728, 20.372], [2.331, 9.661, 18.794], [5.838, 6.785, 24.098], [9.34, 3.974, 24.151], [2.369, 8.219, 20.294], [2.343, 0.165, 22.631], [9.411, 9.609, 18.823], [5.84, 1.536, 24.1], [5.84, 5.415, 22.627], [5.664, 1.916, 15.321], [9.04, 0.962, 15.367], [5.427, 10.476, 14.91], [4.075, 1.845, 19.96], [7.59, 9.552, 22.34], [5.84, 0.165, 22.63], [9.341, 9.223, 24.151], [5.841, 3.977, 24.154], [7.585, 1.832, 20.085], [4.088, 6.826, 22.141], [7.756, 3.196, 18.102], [6.892, 9.874, 13.713], [9.268, 2.984, 20.28], [0.626, 8.455, 18.514], [4.09, 4.3, 22.34], [4.09, 8.077, 23.728], [7.648, 0.566, 18.525], [2.39, 9.663, 16.571], [7.591, 2.829, 23.728], [5.82, 9.659, 18.787], [7.59, 7.121, 20.015], [4.09, 9.55, 22.341], [2.417, 5.662, 20.405], [2.157, 4.338, 18.843], [4.113, 7.153, 20.049], [9.342, 0.165, 22.628], [0.594, 9.551, 22.341], [2.341, 5.414, 22.627], [7.59, 4.301, 22.339], [7.756, 5.754, 18.53], [0.712, 3.992, 12.103], [5.872, 2.911, 20.062], [5.827, 8.239, 20.314], [6.124, 10.132, 16.623], [9.341, 1.533, 24.1], [0.589, 6.826, 22.143], [9.357, 5.671, 20.529], [3.898, 5.875, 18.164], [2.663, 4.877, 16.63], [4.874, 5.008, 16.348], [9.306, 10.218, 15.544], [9.366, 8.179, 20.291], [4.613, 8.256, 14.943], [2.589, 0.273, 16.025], [5.452, 2.637, 10.195], [4.13, 8.485, 18.48], [7.439, 1.61, 16.675], [5.917, 4.486, 18.584], [3.745, 7.537, 14.62], [7.586, 8.553, 18.55], [0.516, 3.202, 18.463], [0.524, 5.683, 18.56], [3.816, 5.31, 16.986], [2.141, 1.383, 16.438], [8.872, 1.281, 10.363], [2.924, 6.794, 14.295], [3.627, 2.863, 15.729], [2.305, 2.942, 20.278], [3.394, 0.337, 14.943]]}, "run_times": ["melt and quench of 2 cells with the learned potential PET-MAD, 64 runs (166 atoms): 2,106 to 6,745 s each on 4 vCPUs (AMD EPYC, Intel Xeon).", "r²SCAN relaxation, 125 runs (166 atoms): 161 to 999 s each on 16 vCPUs (AMD EPYC, Intel Xeon).", "HSE06 single point, 4 runs (166 atoms): 435 to 1,223 s each on 16 vCPUs (AMD EPYC, Intel Xeon)."]}